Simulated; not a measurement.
{"formula": "WMoSe4", "space_group": "P-6m2", "property": "vacancy", "of": {"defect": "Mo vacancy", "charge": 0}, "method": {"name": "r²SCAN+rVV10 supercell, relaxed in a fixed cell", "program": "dft", "known_error": "In 25 pure metals the vacancy's energy was 0.3 eV from the measured one on average and up to 1.1 eV off, and five vacancies other than O's in compounds with a gap were 0.2 to 1.1 eV too low; no alloy or metallic compound was checked, and of magnetic compounds only two oxides, whose O vacancies were 0.3 and 0.9 eV too high."}, "notes": ["Those differ slightly, which adds to the error of any difference between the runs, and can by itself fail a check.", "It is in a supercell of 72 atoms that repeats every 11.4 Å.", "In the compound the chemical potential of Mo is at most its element's, and wherever it is lower, the vacancy costs less by as much.", "A hybrid might put the form with bonded anions lowest, since a functional without exact exchange favours holes that are spread out. HSE with 34.5% exact exchange and spin–orbit coupling puts the Te–Te pair of CdTe's Cd vacancy 0.52 eV under the tetrahedral form (Kavanagh et al., arXiv:2103.00984).", "Only the neutral defect was calculated, though in a crystal with a gap a charged one may cost less.", "The values leave out spin–orbit coupling."], "caution": "Some of these results are doubtful; see the notes after them.", "values": {"formation_energy_with_its_atom_put_in_its_element_eV": 6.12, "element_as": "bcc Mo (space group Im-3m)", "change_of_net_moment_muB": 0.0}, "structure": {"cell": {"a": 3.305, "c": 13.125}, "sites": [["W", "1a", 0, 0, 0], ["Mo", "1d", "1/3", "2/3", 0.5], ["Se", "2h", "1/3", "2/3", 0.1267], ["Se", "2i", "2/3", "1/3", 0.3737]], "relaxed_in": "r²SCAN+rVV10", "starting_structure": "a calculated one from the Open Quantum Materials Database"}, "ground_state": {"method": "r²SCAN+rVV10", "program": "dft", "energy_above_hull_meV_per_atom": 3, "magnetic_order": "none"}, "notes_on_the_results": {"notes": ["With no atom moved, it would take 6.29 eV in a run without spin, and perhaps far less with spin.", "Relaxing moves the nearest atoms: 6 Se by under 0.01 Å.", "The crystal's gap in r²SCAN+rVV10 is 1.03 eV, and the vacancy leaves 6.0 empty states about 0.2 eV above the valence band.", "A learned potential (PET-OMat) gave DFT its first guess, and found no other low minimum by pushing the atoms around this vacancy. Five further starting structures for DFT had a new bond or two between the vacancy's anions. One of those gave the lowest form, though those anions moved apart again. Also relaxed: the same site from a starting structure with bonded anions, 0.09 eV higher (its largest move is Se's 0.23 Å); the same site from its first guess, 0.11 eV higher (its largest move is Se's 0.05 Å); the same site from a starting structure with bonded anions, 0.17 eV higher (its largest move is Se's 0.53 Å and its shortest new contact is Se–Se at 2.44 Å).", "The remaining notes are on the crystal's structure and ground state.", "The crystal's relaxation began in space group Amm2 with 6 atoms in the primitive cell, and ended within 0.03 Å of the higher symmetry of space group P-6m2.", "At its size, the gap in r²SCAN+rVV10 is typically 20 to 40% too narrow, by our tests, and can be under half the real one."]}, "run_times": {"this_property": ["The learned potential PET-OMat, relaxations of a supercell with a vacancy (71 atoms, 1 defect position): 26 s on 16 vCPUs (Intel Xeon).", "r²SCAN+rVV10 relaxation in a fixed cell, 8 runs (6 k-points): from 36 s (72 atoms, 4 steps) to 3.3 min (71 atoms, 15 steps) on 16 vCPUs (AMD EPYC), summing to 15 min.", "r²SCAN+rVV10 single point, 16 runs (71 atoms): from 38 s (6 k-points) to 5.6 min (6 k-points, spin-polarised) on 16 vCPUs, summing to 29 min.", "r²SCAN+rVV10 single point, 2 runs (6 atoms): 13 s (72 k-points) and 19 s (192 k-points) on 4 vCPUs (AMD EPYC).", "r²SCAN+rVV10 single point, 2 runs (71 atoms, 6 k-points, spin-polarised): 6.1 to 12 min each on 16 vCPUs (AMD EPYC).", "Together these used 17 vCPU-hours.", "Its runs, timed or not, include those on the perfect crystal, but not any shared ones behind its element's energy."]}}